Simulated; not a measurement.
{"formula": "Ge2As2Se5", "space_group": "P-3m1", "property": "electric field gradients and quadrupole couplings", "method": {"name": "r²SCAN+rVV10", "program": "dft", "known_error": "In our tests on 74 crystals, 83 quadrupole couplings of various elements lay typically 10% from the measured ones, and within 25% four times in five, though small ones can be far off."}, "notes": ["The gradients are for atoms at rest. Vzz is the tensor's principal value of largest size. A coupling is the size of eQVzz/h, for the isotope's tabulated quadrupole moment Q (Stone, IAEA, INDC(NDS)-0833, 2021). A site's number counts its element's sites in the structure's order."], "caution": "The crystal's structure or ground state is in some doubt; see the notes after the results.", "values": {"sites": {"Ge": {"Vzz_1e21_V_per_m2": 0.122, "asymmetry": 0.0, "isotope": "73Ge", "quadrupole_coupling_size_MHz": 0.577, "highest_NQR_line_MHz": 0.096}, "As": {"Vzz_1e21_V_per_m2": -1.57, "asymmetry": 0.0, "Vzz_axis": "along c", "isotope": "75As", "quadrupole_coupling_size_MHz": 11.8, "highest_NQR_line_MHz": 5.9}, "Se1": {"Vzz_1e21_V_per_m2": 4.35, "asymmetry": 0.0}, "Se2": {"Vzz_1e21_V_per_m2": -9.39, "asymmetry": 0.0}, "Se3": {"Vzz_1e21_V_per_m2": 5.84, "asymmetry": 0.0}}}, "structure": {"cell": {"a": 3.849, "c": 15.819}, "sites": [["Ge", "2d", "1/3", "2/3", 0.1059], ["As", "2c", 0, 0, 0.3195], ["Se", "1a", 0, 0, 0], ["Se", "2d", "1/3", "2/3", 0.408], ["Se", "2d", "1/3", "2/3", 0.7919]], "relaxed_in": "r²SCAN+rVV10", "starting_structure": "a calculated one from the Alexandria database"}, "ground_state": {"method": "r²SCAN+rVV10", "program": "dft", "energy_above_hull_meV_per_atom": 98, "magnetic_order": "none"}, "notes_on_the_results": {"notes": ["By Löwdin's projections, As's p orbital along the axis of Vzz holds 0.93 electrons, and the two across it 0.91 each on average. These counts move charge from anions to cations, so they compare only between sites with like neighbours, and to about 0.03 electron. In our tests an imbalance of under 0.2 electron followed the gradient poorly.", "The remaining notes are on the crystal's structure and ground state.", "At its size, the gap in r²SCAN+rVV10 is typically 20 to 40% too narrow, by our tests, and can be under half the real one."]}, "run_times": {"this_property": ["r²SCAN+rVV10 single point with electric field gradients (9 atoms, 225 k-points): 15 s on 4 vCPUs (AMD EPYC).", "r²SCAN+rVV10 single point (9 atoms, 225 k-points): 14 s on 4 vCPUs (AMD EPYC).", "Together these used 1.9 vCPU-minutes."]}}